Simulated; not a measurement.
{"formula": "Ca6AsP2I3", "space_group": "C2/m", "property": "refractive index and optical absorption", "method": {"name": "r²SCAN+rVV10 by independent particles, moved to HSE06's gap, without excitons, local fields, phonons or spin–orbit coupling", "program": "dft", "known_error": "In our tests on 54 crystals with direct gaps over 1.2 eV, it missed the refractive index measured below the gap by 3% on average, while Abbe numbers were about a quarter too high, and absorption near the edge was often only half the measured."}, "notes": ["If p, d or f levels of I form a band edge, spin–orbit coupling mixes them, which can brighten a weak or forbidden transition, though not one that parity forbids, and can shrink the spread between polarisations.", "The onsets share the error of HSE06's gap. In our tests on 150 semiconductors to which it gave 1 to 4 eV, HSE06 missed the measured gap by 0.3 eV on average, and was up to about 1 eV too narrow in ionic ones.", "Coordinates of k are in the reciprocal axes of the conventional cell.", "The remaining notes are on the crystal's structure and ground state.", "The gap in r²SCAN+rVV10 is typically 20 to 30% too narrow, by our tests."], "structure": {"cell": {"a": 7.461, "b": 12.923, "c": 7.781, "beta": 108.64}, "sites": [["Ca", "4i", 0.2743, 0, 0.8079], ["Ca", "8j", 0.2332, 0.1691, 0.1922], ["As", "2a", 0, 0, 0], ["P", "4g", 0, 0.3334, 0], ["I", "2d", 0, 0.5, 0.5], ["I", "4h", 0, 0.1664, 0.5]], "relaxed_in": "r²SCAN+rVV10", "starting_structure": "a calculated one from the Alexandria database"}, "values": {"refractive_index_at_long_wavelengths": 2.37, "electronic_permittivity": 5.6, "refractive_index_at_589_nm": 2.58, "refractive_index_at_589_nm_by_polarisation": {"perpendicular to the ab plane": 2.55, "along b": 2.6, "along a": 2.6}, "birefringence_at_long_wavelengths": 0.009, "birefringence_at_589_nm": 0.054, "abbe_number": null, "onset_of_direct_absorption_at_1_per_μm_eV": 2.63, "onset_above_band_gap_eV": 0.34, "onset_of_direct_absorption_at_10_per_μm_eV": 2.95, "direct_absorption_at_589_nm_per_μm": 0, "efficiency_of_an_ideal_solar_cell_0.5_μm_thick_by_direct_absorption_percent": 8.5}, "ground_state": {"method": "r²SCAN+rVV10", "program": "dft", "energy_above_hull_meV_per_atom": 0, "magnetic_order": "none"}, "notes_on_the_results": {"notes": ["Every transition is moved up by 0.48 eV, which makes the least direct gap 2.62 eV, as in HSE06. The band gap in HSE06 is 2.29 eV, and without phonons nothing is absorbed between the two.", "The transition across r²SCAN+rVV10's least direct gap, at the zone-boundary point k = (0, 1, 0), is weak: its Kane energy 2|p|²/m is 0.95 eV, as a mean over polarisations. That is summed over the 2 transitions within about 0.03 eV of the lowest. The first transition at that point whose mean Kane energy is 1 eV or more lies 1.30 eV higher.", "Some polarisation reaches 1 per μm at 2.62 eV, and at 2.75 eV all of them do, a spread of 0.13 eV. The first polarisation lies along a and the last perpendicular to the ab plane, 89° apart.", "Up to 10 eV, the mean ε₂, smoothed by 0.1 eV, has peaks of 7.4 at 4.4 eV and 6.9 at 6.2 eV.", "The mean index rises by 0.2746 from 656 to 486 nm, for an Abbe number of 5.8, which doesn't count, since the crystal absorbs at or near those wavelengths.", "Sunlight (AM1.5G) offers 9.1 mA/cm² above the band gap of 2.29 eV, of which a film 500 nm thick on a mirror, with no reflection at its front, absorbs 4.7 by direct transitions. With only the radiative loss of a perfect absorber with that gap, a film's efficiency would be 8.5%. With so indirect a gap a real film also absorbs with a phonon's help, as silicon does, and could be far more efficient.", "Spin–orbit coupling, which is left out, narrows the band gap by 0.06 eV, but hardly changes the least direct one."]}, "run_times": {"this_property": ["HSE06 single point with band energies (12 atoms, 3×3×3 k-mesh, bands at 6 k-points): 24 s on 16 vCPUs (Intel Xeon).", "r²SCAN+rVV10 single point with independent-particle optics (12 atoms, 60 k-points, 30-point k-mesh for the optics, 161 bands, k·p interpolation between the k-points): 2.0 min on 4 vCPUs (Intel Xeon).", "r²SCAN+rVV10 single point with independent-particle optics (12 atoms, 60 k-points, 1 k-point for the optics, 53 empty bands): 33 s on 4 vCPUs (Intel Xeon).", "Together these used 16 vCPU-minutes."]}}